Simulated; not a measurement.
{"material": "amorphous Si₃N₄ on Si", "family": "amorphous insulators on silicon, germanium and other cubic channels", "design": {"channel": "Si", "host": "Si", "guest": null, "share": 0.2, "nitrogen": 1}, "what": "one periodic stack of amorphous Si₃N₄ and Si(001), with two interfaces", "formula": "N100Si155", "method": "A stack is periodic, with two abrupt interfaces on Si(001), and has no native oxide, interlayer, hydrogen or fixed charge. The insulator has just enough extra anions to take the electrons of the faces' cut bonds. The insulator was melted and quenched between the faces by the learned potential PET-MAD, with every mass set to 25 u, under restraints that keep the channel whole, its back bonds free of anions, the anions apart and the film unpolarised. Then r²SCAN relaxed it for up to about eight steps at one k-point, with the channel's inner planes held, and lined up the two sides by the potentials at their atoms. The insulator's edges are medians over 4 cells of the glass alone, which PET-MAD quenched and r²SCAN relaxed. They are from PBE0 with 1/ε∞ of exact exchange, in one snapshot of PET-MAD's zero-point and 300 K vibrations. The channel's edges are HSE06's at r²SCAN's lattice, with the valence edge raised as spin–orbit coupling raises r²SCAN's. The code is our DFT code, but for the channel's lattice and spin–orbit shift and the glass's ε∞, which are VASP's.", "check_against_measurements": {"summary": "This method failed its check, against internal photoemission from one group on 12 channels and photoemission from seven groups on silicon. Between channels, a change in the insulator's conduction edge over the channel's valence edge was 0.68 eV off (root mean square), where 0.5 was allowed and predicting no change gives 0.70. A change of insulator was 0.69 eV off for electrons, against 0.64, and 0.87 for holes, against 0.92. Without silica, both were about twice as far off as predicting no change. Against internal photoemission, the conduction edges of insulators other than silica lay 0.5 eV too low on silicon, on average, and 0.5 eV too high on germanium. Barriers for holes were 0.7 eV too high on average, and Al₂O₃'s and HfO₂'s on silicon 0.9 to 2.3 eV too high. Nine of the alloy channels weren't compared, SiGe among them. The channel's gap, which the barrier for electrons subtracts, is unchecked, as are the density, the permittivity and the bonds.", "properties": {}}, "caveats": ["The potential feels no long-range field, and it sets where the ions near the interface end up, and so the interface's dipole. Melting eight pairs again in r²SCAN moved their mean barriers by up to 0.7 eV, and the standard errors leave that out.", "A stack has a gap if r²SCAN gives it over 0.3 eV at its one k-point. The others are averaged in, and the mean is unsound if they are the majority.", "By our own rule, a cell is partly crystallised if its cations' strongest Bragg peak is over half a perfect crystal's. Glassy ones have 0.15 to 0.4 of it, and some lie between.", "The hybrid's gaps of these glasses can miss those of real films by about 2 eV either way. Silica's is 9.9 eV against a measured 8.9 (Afanas'ev and Stesmans, 2000)."], "this_stack": {"electron_barrier_ev": null, "hole_barrier_ev": null, "r2scan_gap_at_one_k_point_ev": 0.067}, "mean_of_all_stacks": {"electron_barrier_ev": null, "hole_barrier_ev": null, "percent_with_a_gap": 20.0}, "partly_crystallised": false, "strongest_bragg_peak_of_the_cations": 0.21, "mean_atom_of_the_channel_faces": {"bonds_to_insulator_anions": 1.875, "bonds_to_insulator_cations": 0.125, "bonds_along_the_face": 0.125, "share_with_under_four_bonds": 0.062}, "largest_force_left_ev_angstrom": 0.045, "quench_ps": 13.8, "structure_from_learned_potential": {"lattice_angstrom": [[10.88, 0.0, 0.0], [0.0, 10.88, 0.0], [0.0, 0.0, 31.527]], "sites_fractional": [["Si", 0.0283, 0.9604, 0.4377], ["Si", 0.2847, 0.3023, 0.4355], ["Si", 0.9985, 0.5304, 0.4328], ["Si", 0.2303, 0.7099, 0.4255], ["Si", 0.5212, 0.0499, 0.4283], ["Si", 0.7102, 0.1874, 0.4332], ["Si", 0.5328, 0.4769, 0.4419], ["Si", 0.6853, 0.7605, 0.4262], ["Si", 0.1229, 0.3897, 0.3916], ["Si", 0.3698, 0.147, 0.3877], ["Si", 0.1335, 0.8626, 0.3822], ["Si", 0.3876, 0.6005, 0.3914], ["Si", 0.6369, 0.3612, 0.3895], ["Si", 0.8808, 0.0994, 0.3964], ["Si", 0.5942, 0.8933, 0.3805], ["Si", 0.8572, 0.6421, 0.389], ["Si", 0.9995, 0.2453, 0.3507], ["Si", 0.2545, 0.0053, 0.3454], ["Si", 0.9932, 0.7484, 0.3436], ["Si", 0.2501, 0.4997, 0.3451], ["Si", 0.5024, 0.256, 0.3441], ["Si", 0.7521, 0.9978, 0.3455], ["Si", 0.4865, 0.7414, 0.3445], ["Si", 0.7523, 0.4992, 0.3464], ["Si", 0.125, 0.125, 0.3019], ["Si", 0.375, 0.375, 0.3019], ["Si", 0.125, 0.625, 0.3019], ["Si", 0.375, 0.875, 0.3019], ["Si", 0.625, 0.125, 0.3019], ["Si", 0.875, 0.375, 0.3019], ["Si", 0.625, 0.625, 0.3019], ["Si", 0.875, 0.875, 0.3019], ["Si", 0.0, 0.0, 0.2588], ["Si", 0.25, 0.25, 0.2588], ["Si", 0.0, 0.5, 0.2588], ["Si", 0.25, 0.75, 0.2588], ["Si", 0.5, 0.0, 0.2588], ["Si", 0.75, 0.25, 0.2588], ["Si", 0.5, 0.5, 0.2588], ["Si", 0.75, 0.75, 0.2588], ["Si", 0.125, 0.375, 0.2157], ["Si", 0.375, 0.125, 0.2157], ["Si", 0.125, 0.875, 0.2157], ["Si", 0.375, 0.625, 0.2157], ["Si", 0.625, 0.375, 0.2157], ["Si", 0.875, 0.125, 0.2157], ["Si", 0.625, 0.875, 0.2157], ["Si", 0.875, 0.625, 0.2157], ["Si", 0.0, 0.25, 0.1725], ["Si", 0.25, 0.0, 0.1725], ["Si", 0.0, 0.75, 0.1725], ["Si", 0.25, 0.5, 0.1725], ["Si", 0.5, 0.25, 0.1725], ["Si", 0.75, 0.0, 0.1725], ["Si", 0.5, 0.75, 0.1725], ["Si", 0.75, 0.5, 0.1725], ["Si", 0.125, 0.125, 0.1294], ["Si", 0.375, 0.375, 0.1294], ["Si", 0.125, 0.625, 0.1294], ["Si", 0.375, 0.875, 0.1294], ["Si", 0.625, 0.125, 0.1294], ["Si", 0.875, 0.375, 0.1294], ["Si", 0.625, 0.625, 0.1294], ["Si", 0.875, 0.875, 0.1294], ["Si", 0.0092, 0.9955, 0.0807], ["Si", 0.2421, 0.2531, 0.0874], ["Si", 0.0077, 0.4959, 0.087], ["Si", 0.2579, 0.7489, 0.084], ["Si", 0.5102, 0.9933, 0.0839], ["Si", 0.7498, 0.246, 0.0856], ["Si", 0.5032, 0.4973, 0.0907], ["Si", 0.7579, 0.751, 0.0836], ["Si", 0.1276, 0.3765, 0.0396], ["Si", 0.3758, 0.1298, 0.0499], ["Si", 0.1502, 0.8735, 0.0347], ["Si", 0.3993, 0.6224, 0.0451], ["Si", 0.6187, 0.377, 0.0465], ["Si", 0.8768, 0.1281, 0.0402], ["Si", 0.6466, 0.8768, 0.0348], ["Si", 0.8912, 0.6215, 0.043], ["Si", 0.9475, 0.3, 0.0004], ["Si", 0.2777, 0.0326, 0.9936], ["Si", 0.0588, 0.6976, 0.998], ["Si", 0.2869, 0.4966, 0.9983], ["Si", 0.4399, 0.3018, 0.0114], ["Si", 0.771, 0.0123, 0.9869], ["Si", 0.5508, 0.7123, 0.9975], ["Si", 0.7444, 0.5021, 0.0054], ["Si", 0.8312, 0.8324, 0.4942], ["N", 0.4568, 0.2194, 0.6381], ["Si", 0.4927, 0.2006, 0.8484], ["Si", 0.1111, 0.1587, 0.7238], ["N", 0.5741, 0.8281, 0.7422], ["N", 0.5309, 0.8947, 0.8876], ["Si", 0.5439, 0.7601, 0.7909], ["N", 0.0959, 0.5337, 0.8881], ["Si", 0.2896, 0.9478, 0.4851], ["Si", 0.1191, 0.6894, 0.5837], ["Si", 0.6824, 0.8643, 0.875], ["Si", 0.9116, 0.8124, 0.9262], ["Si", 0.2598, 0.8472, 0.7118], ["Si", 0.0931, 0.8588, 0.7972], ["Si", 0.6563, 0.3648, 0.7942], ["N", 0.2363, 0.7762, 0.6047], ["N", 0.8173, 0.3827, 0.9804], ["Si", 0.8948, 0.7401, 0.6494], ["Si", 0.8832, 0.6566, 0.722], ["Si", 0.4188, 0.6198, 0.9258], ["N", 0.9798, 0.7535, 0.607], ["N", 0.9738, 0.8381, 0.4673], ["Si", 0.2129, 0.3102, 0.7745], ["N", 0.5437, 0.1328, 0.8933], ["N", 0.5578, 0.6404, 0.5466], ["N", 0.6672, 0.223, 0.6628], ["N", 0.5622, 0.9729, 0.6695], ["N", 0.82, 0.5114, 0.9082], ["Si", 0.5113, 0.1177, 0.9466], ["Si", 0.0396, 0.9008, 0.7142], ["N", 0.4388, 0.3411, 0.8728], ["N", 0.7366, 0.5926, 0.6012], ["Si", 0.7322, 0.9846, 0.564], ["Si", 0.3496, 0.1908, 0.5986], ["N", 0.3567, 0.5585, 0.8318], ["Si", 0.6988, 0.1257, 0.9014], ["N", 0.2466, 0.3139, 0.6052], ["N", 0.1685, 0.1134, 0.9719], ["Si", 0.3653, 0.3201, 0.5128], ["N", 0.0782, 0.3044, 0.7425], ["N", 0.4044, 0.1918, 0.545], ["Si", 0.1534, 0.8998, 0.869], ["N", 0.0816, 0.7796, 0.5396], ["Si", 0.1561, 0.0281, 0.6397], ["N", 0.7627, 0.7594, 0.9084], ["Si", 0.0819, 0.14, 0.836], ["Si", 0.8708, 0.5337, 0.788], ["Si", 0.0979, 0.7563, 0.4873], ["Si", 0.6941, 0.7073, 0.568], ["Si", 0.1294, 0.3791, 0.8713], ["N", 0.9333, 0.154, 0.8148], ["N", 0.5902, 0.7075, 0.6665], ["N", 0.7479, 0.0496, 0.7615], ["Si", 0.7584, 0.438, 0.5871], ["Si", 0.3673, 0.0784, 0.7652], ["Si", 0.6451, 0.1571, 0.7646], ["N", 0.3362, 0.9461, 0.5366], ["N", 0.9911, 0.2569, 0.612], ["Si", 0.686, 0.5873, 0.6539], ["N", 0.0038, 0.0424, 0.7357], ["Si", 0.8311, 0.2249, 0.5295], ["Si", 0.4974, 0.7112, 0.7123], ["Si", 0.5744, 0.3312, 0.6355], ["N", 0.8856, 0.955, 0.9525], ["N", 0.6121, 0.2236, 0.8145], ["N", 0.1617, 0.7681, 0.8357], ["N", 0.9284, 0.7986, 0.6984], ["N", 0.2245, 0.2717, 0.4875], ["N", 0.1755, 0.5984, 0.9789], ["Si", 0.4894, 0.5159, 0.5716], ["Si", 0.9409, 0.5324, 0.8731], ["Si", 0.9142, 0.3725, 0.6386], ["Si", 0.9628, 0.1341, 0.582], ["N", 0.3222, 0.4074, 0.7615], ["Si", 0.6983, 0.612, 0.9194], ["N", 0.7734, 0.0033, 0.878], ["Si", 0.36, 0.7084, 0.6308], ["N", 0.2436, 0.8064, 0.4694], ["Si", 0.6327, 0.6225, 0.4984], ["Si", 0.9858, 0.8731, 0.57], ["Si", 0.9265, 0.0159, 0.9], ["N", 0.6352, 0.4673, 0.4865], ["N", 0.1414, 0.1615, 0.6695], ["Si", 0.8586, 0.357, 0.9256], ["N", 0.7609, 0.2415, 0.4814], ["N", 0.9849, 0.2799, 0.9486], ["N", 0.0447, 0.1222, 0.8902], ["N", 0.4139, 0.3703, 0.4609], ["N", 0.417, 0.9988, 0.9638], ["Si", 0.4845, 0.4863, 0.8558], ["N", 0.6612, 0.3066, 0.7448], ["N", 0.4175, 0.074, 0.8197], ["Si", 0.8655, 0.281, 0.8402], ["N", 0.2909, 0.6783, 0.9002], ["Si", 0.3258, 0.9002, 0.5875], ["N", 0.1123, 0.6277, 0.4539], ["N", 0.0607, 0.4225, 0.6618], ["N", 0.0371, 0.0038, 0.5987], ["N", 0.1397, 0.8212, 0.7475], ["N", 0.818, 0.3802, 0.5414], ["N", 0.9035, 0.6263, 0.8313], ["N", 0.8944, 0.4623, 0.4615], ["Si", 0.4625, 0.0464, 0.5263], ["N", 0.2417, 0.1599, 0.7563], ["N", 0.806, 0.3972, 0.8069], ["N", 0.9695, 0.3732, 0.8661], ["N", 0.598, 0.0082, 0.5432], ["N", 0.4551, 0.7478, 0.9554], ["Si", 0.3018, 0.6996, 0.8442], ["N", 0.0167, 0.7121, 0.945], ["N", 0.1668, 0.2809, 0.8279], ["N", 0.6298, 0.4488, 0.6705], ["N", 0.8608, 0.9144, 0.5403], ["N", 0.0027, 0.8835, 0.8879], ["N", 0.5142, 0.1112, 0.7339], ["N", 0.9922, 0.1787, 0.5274], ["N", 0.2907, 0.0434, 0.6117], ["N", 0.5552, 0.4692, 0.809], ["Si", 0.4158, 0.937, 0.8499], ["N", 0.3696, 0.484, 0.9489], ["Si", 0.1248, 0.294, 0.6389], ["N", 0.5966, 0.3991, 0.5875], ["N", 0.6601, 0.6065, 0.9742], ["Si", 0.3647, 0.3423, 0.9222], ["N", 0.3013, 0.926, 0.8897], ["N", 0.9687, 0.5344, 0.7434], ["N", 0.5495, 0.5798, 0.8951], ["Si", 0.8904, 0.0357, 0.7776], ["Si", 0.7158, 0.3351, 0.6971], ["N", 0.709, 0.846, 0.6019], ["N", 0.8053, 0.128, 0.5725], ["N", 0.6696, 0.099, 0.9566], ["N", 0.8308, 0.6144, 0.6729], ["N", 0.1388, 0.9953, 0.824], ["N", 0.4416, 0.2534, 0.9591], ["Si", 0.2677, 0.4683, 0.5872], ["Si", 0.5148, 0.953, 0.7213], ["N", 0.7628, 0.7015, 0.518], ["N", 0.5804, 0.6558, 0.4483], ["N", 0.2117, 0.3075, 0.9122], ["N", 0.3604, 0.9468, 0.7349], ["N", 0.7317, 0.877, 0.4571], ["Si", 0.001, 0.4067, 0.7127], ["N", 0.388, 0.5593, 0.6131], ["N", 0.3704, 0.4446, 0.5449], ["Si", 0.1517, 0.6318, 0.9251], ["N", 0.4279, 0.0227, 0.4719], ["Si", 0.117, 0.1663, 0.4978], ["N", 0.6777, 0.7952, 0.8243], ["Si", 0.5461, 0.1299, 0.6718], ["Si", 0.4141, 0.509, 0.7824], ["Si", 0.5819, 0.8468, 0.6362], ["N", 0.3544, 0.7377, 0.6872], ["Si", 0.7785, 0.4041, 0.4884], ["N", 0.1378, 0.5419, 0.5801], ["Si", 0.8248, 0.7555, 0.806], ["N", 0.1469, 0.0348, 0.4715], ["N", 0.4837, 0.6336, 0.7585], ["Si", 0.1125, 0.1977, 0.9334], ["N", 0.8667, 0.3487, 0.6909], ["N", 0.7844, 0.2539, 0.8895], ["Si", 0.4199, 0.8817, 0.9271], ["N", 0.788, 0.6575, 0.7642], ["N", 0.451, 0.8255, 0.6092], ["N", 0.4134, 0.8025, 0.8205], ["N", 0.9281, 0.8754, 0.7946], ["N", 0.1538, 0.9147, 0.6767]]}, "structure_after_r2scan": {"lattice_angstrom": [[10.88, 0.0, 0.0], [0.0, 10.88, 0.0], [0.0, 0.0, 31.527]], "sites_fractional": [["Si", 0.0236, 0.9612, 0.4399], ["Si", 0.2826, 0.3016, 0.4371], ["Si", 0.996, 0.5264, 0.4353], ["Si", 0.2221, 0.7109, 0.4287], ["Si", 0.517, 0.0495, 0.4307], ["Si", 0.7057, 0.1844, 0.4359], ["Si", 0.5369, 0.469, 0.4466], ["Si", 0.6766, 0.7488, 0.4284], ["Si", 0.1215, 0.3877, 0.3921], ["Si", 0.3673, 0.1456, 0.3885], ["Si", 0.1272, 0.8662, 0.383], ["Si", 0.3725, 0.618, 0.3877], ["Si", 0.6316, 0.3607, 0.39], ["Si", 0.8791, 0.1026, 0.3967], ["Si", 0.5973, 0.8967, 0.3826], ["Si", 0.8504, 0.6406, 0.3896], ["Si", 0.9981, 0.245, 0.3507], ["Si", 0.2535, 0.0036, 0.3458], ["Si", 0.9912, 0.7449, 0.3446], ["Si", 0.2471, 0.4968, 0.3448], ["Si", 0.4994, 0.2538, 0.3443], ["Si", 0.7533, 0.9982, 0.3458], ["Si", 0.4925, 0.7471, 0.3444], ["Si", 0.7496, 0.497, 0.3468], ["Si", 0.125, 0.125, 0.3019], ["Si", 0.375, 0.375, 0.3019], ["Si", 0.125, 0.625, 0.3019], ["Si", 0.375, 0.875, 0.3019], ["Si", 0.625, 0.125, 0.3019], ["Si", 0.875, 0.375, 0.3019], ["Si", 0.625, 0.625, 0.3019], ["Si", 0.875, 0.875, 0.3019], ["Si", 0.0, 0.0, 0.2588], ["Si", 0.25, 0.25, 0.2588], ["Si", 0.0, 0.5, 0.2588], ["Si", 0.25, 0.75, 0.2588], ["Si", 0.5, 0.0, 0.2588], ["Si", 0.75, 0.25, 0.2588], ["Si", 0.5, 0.5, 0.2588], ["Si", 0.75, 0.75, 0.2588], ["Si", 0.125, 0.375, 0.2157], ["Si", 0.375, 0.125, 0.2157], ["Si", 0.125, 0.875, 0.2157], ["Si", 0.375, 0.625, 0.2157], ["Si", 0.625, 0.375, 0.2157], ["Si", 0.875, 0.125, 0.2157], ["Si", 0.625, 0.875, 0.2157], ["Si", 0.875, 0.625, 0.2157], ["Si", 0.0, 0.25, 0.1725], ["Si", 0.25, 0.0, 0.1725], ["Si", 0.0, 0.75, 0.1725], ["Si", 0.25, 0.5, 0.1725], ["Si", 0.5, 0.25, 0.1725], ["Si", 0.75, 0.0, 0.1725], ["Si", 0.5, 0.75, 0.1725], ["Si", 0.75, 0.5, 0.1725], ["Si", 0.125, 0.125, 0.1294], ["Si", 0.375, 0.375, 0.1294], ["Si", 0.125, 0.625, 0.1294], ["Si", 0.375, 0.875, 0.1294], ["Si", 0.625, 0.125, 0.1294], ["Si", 0.875, 0.375, 0.1294], ["Si", 0.625, 0.625, 0.1294], ["Si", 0.875, 0.875, 0.1294], ["Si", 0.0067, 0.9968, 0.0817], ["Si", 0.2443, 0.2537, 0.0871], ["Si", 0.0094, 0.4956, 0.0864], ["Si", 0.2555, 0.7505, 0.0844], ["Si", 0.5124, 0.9891, 0.0857], ["Si", 0.7505, 0.2444, 0.0867], ["Si", 0.4987, 0.4991, 0.0912], ["Si", 0.757, 0.751, 0.0844], ["Si", 0.1286, 0.3736, 0.0384], ["Si", 0.3754, 0.1197, 0.0514], ["Si", 0.1441, 0.8754, 0.0354], ["Si", 0.3945, 0.6234, 0.0458], ["Si", 0.6243, 0.3834, 0.0489], ["Si", 0.8738, 0.1271, 0.0404], ["Si", 0.6433, 0.8749, 0.0357], ["Si", 0.8897, 0.624, 0.044], ["Si", 0.9435, 0.2986, 0.0017], ["Si", 0.2694, 0.0286, 0.9954], ["Si", 0.0489, 0.7057, 0.9986], ["Si", 0.2709, 0.5086, 0.9997], ["Si", 0.4772, 0.268, 0.0137], ["Si", 0.7638, 0.0111, 0.9885], ["Si", 0.5451, 0.7116, 0.9992], ["Si", 0.7451, 0.5067, 0.0064], ["Si", 0.8229, 0.8289, 0.496], ["N", 0.4483, 0.2183, 0.6398], ["Si", 0.4822, 0.1993, 0.8503], ["Si", 0.1031, 0.157, 0.7257], ["N", 0.566, 0.8264, 0.744], ["N", 0.5209, 0.8935, 0.8895], ["Si", 0.535, 0.7581, 0.7925], ["N", 0.087, 0.5306, 0.8908], ["Si", 0.2823, 0.9491, 0.4868], ["Si", 0.11, 0.688, 0.5855], ["Si", 0.6722, 0.8632, 0.8767], ["Si", 0.9002, 0.8124, 0.9266], ["Si", 0.253, 0.8453, 0.7141], ["Si", 0.0836, 0.8558, 0.7994], ["Si", 0.6482, 0.3633, 0.7968], ["N", 0.2273, 0.7748, 0.6061], ["N", 0.8146, 0.3836, 0.9824], ["Si", 0.8968, 0.7326, 0.6532], ["Si", 0.8748, 0.6538, 0.725], ["Si", 0.4103, 0.6167, 0.9286], ["N", 0.9704, 0.7516, 0.6088], ["N", 0.9655, 0.839, 0.4686], ["Si", 0.2046, 0.3082, 0.7766], ["N", 0.5334, 0.132, 0.8953], ["N", 0.5506, 0.6368, 0.5487], ["N", 0.6585, 0.2229, 0.6652], ["N", 0.5542, 0.9726, 0.6712], ["N", 0.8113, 0.5103, 0.9107], ["Si", 0.501, 0.1098, 0.9476], ["Si", 0.034, 0.8993, 0.7169], ["N", 0.4319, 0.3401, 0.8764], ["N", 0.7304, 0.5911, 0.6032], ["Si", 0.7226, 0.9816, 0.5656], ["Si", 0.3403, 0.1907, 0.6006], ["N", 0.3489, 0.5569, 0.8337], ["Si", 0.6886, 0.1253, 0.9033], ["N", 0.2377, 0.3138, 0.607], ["N", 0.1614, 0.1139, 0.9748], ["Si", 0.3578, 0.3196, 0.5152], ["N", 0.0703, 0.3025, 0.7444], ["N", 0.3959, 0.1914, 0.5467], ["Si", 0.1437, 0.8987, 0.8707], ["N", 0.0714, 0.7782, 0.5415], ["Si", 0.1478, 0.0263, 0.6419], ["N", 0.752, 0.7583, 0.91], ["Si", 0.0738, 0.1381, 0.8378], ["Si", 0.8622, 0.5314, 0.7906], ["Si", 0.0886, 0.7578, 0.4896], ["Si", 0.6862, 0.7061, 0.5703], ["Si", 0.1212, 0.3765, 0.8736], ["N", 0.9246, 0.151, 0.8172], ["N", 0.5831, 0.7074, 0.6678], ["N", 0.7394, 0.0496, 0.763], ["Si", 0.7505, 0.4357, 0.5896], ["Si", 0.3591, 0.0764, 0.7669], ["Si", 0.6363, 0.1569, 0.7664], ["N", 0.3294, 0.9449, 0.538], ["N", 0.9827, 0.2549, 0.6144], ["Si", 0.679, 0.5867, 0.6558], ["N", 0.9956, 0.0409, 0.7378], ["Si", 0.826, 0.22, 0.5325], ["Si", 0.4897, 0.7095, 0.7138], ["Si", 0.5653, 0.3308, 0.6378], ["N", 0.8754, 0.954, 0.9537], ["N", 0.6033, 0.2218, 0.8169], ["N", 0.1529, 0.7661, 0.8382], ["N", 0.9253, 0.794, 0.7014], ["N", 0.2203, 0.2702, 0.4882], ["N", 0.1663, 0.6099, 0.9804], ["Si", 0.4803, 0.5138, 0.5741], ["Si", 0.932, 0.531, 0.8755], ["Si", 0.905, 0.3691, 0.6411], ["Si", 0.9559, 0.131, 0.585], ["N", 0.3145, 0.405, 0.7638], ["Si", 0.6897, 0.6106, 0.9211], ["N", 0.7621, 0.0026, 0.8801], ["Si", 0.3504, 0.708, 0.6329], ["N", 0.2352, 0.807, 0.4714], ["Si", 0.6264, 0.618, 0.5015], ["Si", 0.9755, 0.8719, 0.5723], ["Si", 0.9171, 0.0167, 0.9012], ["N", 0.6358, 0.4623, 0.4898], ["N", 0.1332, 0.1602, 0.6715], ["Si", 0.8529, 0.3555, 0.9272], ["N", 0.7594, 0.2378, 0.4836], ["N", 0.9781, 0.2771, 0.9501], ["N", 0.0379, 0.1206, 0.8922], ["N", 0.4104, 0.3725, 0.4625], ["N", 0.4053, 0.9944, 0.965], ["Si", 0.4755, 0.4848, 0.8582], ["N", 0.652, 0.3069, 0.7473], ["N", 0.4081, 0.0727, 0.8217], ["Si", 0.8567, 0.2782, 0.8424], ["N", 0.2833, 0.6747, 0.9023], ["Si", 0.3168, 0.8994, 0.5892], ["N", 0.1046, 0.6287, 0.4554], ["N", 0.0509, 0.421, 0.664], ["N", 0.0279, 0.0005, 0.6017], ["N", 0.1335, 0.8197, 0.7501], ["N", 0.8136, 0.3761, 0.5443], ["N", 0.8948, 0.6248, 0.8338], ["N", 0.8917, 0.4559, 0.4626], ["Si", 0.4548, 0.0471, 0.528], ["N", 0.2334, 0.1583, 0.7583], ["N", 0.798, 0.3952, 0.8095], ["N", 0.9605, 0.3709, 0.8689], ["N", 0.5927, 0.0111, 0.5425], ["N", 0.446, 0.7453, 0.9578], ["Si", 0.2939, 0.6979, 0.846], ["N", 0.0052, 0.7129, 0.9458], ["N", 0.1576, 0.2798, 0.83], ["N", 0.6209, 0.4485, 0.6724], ["N", 0.8518, 0.9126, 0.5415], ["N", 0.9923, 0.8841, 0.8891], ["N", 0.5055, 0.1104, 0.7359], ["N", 0.987, 0.1758, 0.5302], ["N", 0.2807, 0.043, 0.6128], ["N", 0.547, 0.4676, 0.8115], ["Si", 0.406, 0.9351, 0.8514], ["N", 0.3614, 0.4813, 0.9538], ["Si", 0.1166, 0.293, 0.6411], ["N", 0.5884, 0.398, 0.5896], ["N", 0.6543, 0.607, 0.9763], ["Si", 0.3565, 0.3415, 0.9255], ["N", 0.2917, 0.9228, 0.8915], ["N", 0.9607, 0.5323, 0.7461], ["N", 0.5403, 0.5767, 0.8981], ["Si", 0.8819, 0.034, 0.7792], ["Si", 0.7063, 0.3352, 0.6995], ["N", 0.6949, 0.8468, 0.6012], ["N", 0.7983, 0.1234, 0.5751], ["N", 0.6585, 0.0964, 0.9589], ["N", 0.8237, 0.6117, 0.6755], ["N", 0.1298, 0.9931, 0.8258], ["N", 0.4352, 0.2502, 0.9625], ["Si", 0.2584, 0.4679, 0.5891], ["Si", 0.5079, 0.9522, 0.7232], ["N", 0.7558, 0.6976, 0.5199], ["N", 0.5708, 0.6419, 0.4495], ["N", 0.2051, 0.3053, 0.9148], ["N", 0.3535, 0.9454, 0.7367], ["N", 0.7194, 0.8653, 0.4589], ["Si", 0.9921, 0.405, 0.7152], ["N", 0.378, 0.5589, 0.6148], ["N", 0.3612, 0.4445, 0.5466], ["Si", 0.1414, 0.6341, 0.926], ["N", 0.4209, 0.0231, 0.4732], ["Si", 0.1099, 0.1664, 0.4995], ["N", 0.6682, 0.7932, 0.8263], ["Si", 0.5376, 0.1293, 0.6736], ["Si", 0.4065, 0.5073, 0.7843], ["Si", 0.5732, 0.8466, 0.6375], ["N", 0.3464, 0.7362, 0.6891], ["Si", 0.7783, 0.3999, 0.4916], ["N", 0.1279, 0.5404, 0.5819], ["Si", 0.8154, 0.7535, 0.8081], ["N", 0.1403, 0.0344, 0.4727], ["N", 0.4749, 0.6318, 0.7602], ["Si", 0.1051, 0.1952, 0.9353], ["N", 0.8573, 0.3485, 0.6934], ["N", 0.7763, 0.2516, 0.892], ["Si", 0.4097, 0.8767, 0.9283], ["N", 0.7779, 0.6542, 0.7668], ["N", 0.4409, 0.8253, 0.6113], ["N", 0.4044, 0.8004, 0.8223], ["N", 0.9186, 0.873, 0.7962], ["N", 0.1477, 0.9137, 0.6791]]}, "definitions": "The barrier for holes is the channel's valence edge less the insulator's, and that for electrons is the insulator's conduction edge less the channel's. By our own rule, the glass's valence edge passes over one filled level for every 20 anions, which in oxides usually puts it 0.2 to 0.7 eV under the highest, and with nitrogen can put it further. Its conduction edge passes over up to as many empty levels that are spread over fewer than ten atoms.", "notes_on_the_results": {"why_null": "Most of this design's stacks have no gap, so charge can cross their interfaces and pin the line-up. The mean barriers are left null, as are those of each stack with no gap."}, "run_times": ["r²SCAN and HSE06 on the channel's crystal in our DFT code (8 atoms): 26 s on 16 vCPUs (Intel Xeon).", "melt, quench and vibrations of the glass with PET-MAD, 6 runs (133 atoms): 1,193 to 2,616 s each on 4 vCPUs (AMD EPYC, Intel Xeon).", "r²SCAN relaxation of the glass in our DFT code, 4 runs (133 atoms): 79 to 290 s each on 16 vCPUs (AMD EPYC, Intel Xeon).", "levels of the glass in our DFT code, once with HSE06 and twice with dielectric-dependent PBE0, 4 runs (133 atoms): 159 to 554 s each on 16 vCPUs (AMD EPYC).", "r²SCAN relaxation of the glass in our DFT code, with no result, 2 runs: 426 to 489 s each on 16 vCPUs (AMD EPYC, Intel Xeon).", "melt and quench of the insulator on the channel with PET-MAD, 10 runs (255 atoms): 858 to 1,888 s each on 16 vCPUs (AMD EPYC, Intel Xeon).", "r²SCAN relaxation of the stack in our DFT code, 10 runs (255 atoms): 91 to 230 s each on 16 vCPUs (AMD EPYC, Intel Xeon)."]}